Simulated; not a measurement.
{"formula": "YbInBr3", "space_group": "Cmcm", "property": "relaxed structure and formation energy", "method": {"name": "r²SCAN+rVV10", "program": "our DFT code", "known_error": "On compounds with a large volume per atom in our tests, it missed measured formation enthalpies by 0.06 eV per atom and volumes by 1.7% on average. Its competing phases and elements may have used any of our builds. Put on one zero, their energies agreed within 0.13 meV per atom in nine of ten, but about one magnetic run in fifty ended in another state."}, "notes": ["A learned potential took the relaxation's first steps, and DFT finished it. No distortion of lower symmetry was looked for, except any that an order of spins or orbitals brings, so the crystal may be unstable against one.", "The hull is built from a list of measured and predicted phases of these elements, in the same method. Most of those were relaxed by a learned potential and then loosely by DFT, which in a few left the potential's cell as it was.", "A label such as Br1 counts that element's sites, in the structure's order.", "The formation energy is relative to fcc Yb, fcc In and solid Br₂.", "Our list of phases has no other structure of this formula, so none was compared.", "r²SCAN binds trivalent Yb too weakly, by about 0.6 eV for each Yb atom beyond its usual error, and divalent YbCl₂ by 0.4, in our tests against measurement.", "With spin–orbit coupling a gap in r²SCAN+rVV10 is usually too narrow, so it needn't be nearer the real one than the gap without."], "caution": "Some of these results are doubtful; see the notes after them.", "structure": {"cell": {"a": 4.184, "b": 13.859, "c": 10.834}, "sites": [["Yb", "4a", 0, 0, 0], ["In", "4c", 0, 0.2588, 0.25], ["Br", "4c", 0, 0.9356, 0.25], ["Br", "8f", 0, 0.3624, 0.5465]], "relaxed_in": "r²SCAN+rVV10", "before_relaxation": {"source": "a calculated one from the Alexandria database", "space_group": "Cmcm", "cell": {"a": 4.266, "b": 14.364, "c": 10.906}, "sites": [["Yb", "4a", 0, 0, 0], ["In", "4c", 0, 0.266, 0.25], ["Br", "4c", 0, 0.9335, 0.25], ["Br", "8f", 0, 0.3677, 0.5471]]}}, "values": {"formation_energy_eV_per_atom": -1.611, "energy_above_hull_meV_per_atom": 25, "cohesive_energy_eV_per_atom": 3.48, "band_gap_eV": 0.36, "gap_is_direct": true, "least_direct_gap_eV": 0.36, "density_g_per_cm3": 5.58, "volume_Å3_per_atom": 31.41, "magnetic_order": "none", "formation_energy_with_spin_orbit_eV_per_atom": -1.584, "band_gap_with_spin_orbit_eV": 0.0, "states_at_fermi_level_with_spin_orbit_per_eV_per_atom": null, "dimensions_of_bonding": 3, "is_polar": false, "nearest_neighbours_Å": {"Yb–Br": 2.85, "In–Br": 3.22}, "neighbours": {"Yb": "6 Br (2 at 2.85 and 4 at 2.88 Å) [YbBr₆ octahedron, angles 87 to 93°]", "In": "8 Br (2 at 3.22, 4 at 3.47 and 2 at 3.52 Å)", "Br1": "2 Yb at 2.85 Å (144° apart) and 2 In at 3.22 Å", "Br2": "2 Yb at 2.88 Å (93° apart) and 3 In (2 at 3.47 and 1 at 3.52 Å)"}, "lowest_mixture_of_other_formulas": [{"formula": "Yb6Br13", "space_group": "C2/c", "share_of_atoms": 0.633, "formation_energy_eV_per_atom": -2.194, "structure_is_by_analogy": true}, {"formula": "InBr", "space_group": "Cmcm", "share_of_atoms": 0.333, "formation_energy_eV_per_atom": -0.741, "structure_is_from": "the Materials Project"}, {"formula": "In", "share_of_atoms": 0.033}], "energy_above_that_mixture_meV_per_atom": 25}, "notes_on_the_results": {"notes": ["The values with spin–orbit coupling rest on a further run, with no atom moved. All the others leave it out. In our tests on six compounds, our DFT code and VASP differed by 0.01 eV per atom on average in the coupling's effect on the formation energy. The states vary steeply with energy near the Fermi level, so their average can be far from the density at that level itself.", "With a gap as narrow as this crystal's, r²SCAN+rVV10 can put the wrong valley lowest, as it does in Ge.", "Through its 6 Br, Yb shares edges with 2 Yb and 6 In, and corners with 2 Yb (Yb–Br–Yb 144°) and 4 In. Through its 8 Br, In shares faces with 2 In, edges with 6 Yb and 4 In, and corners with 4 Yb.", "No moments survive from a start with parallel spins.", "The band gap is direct, at the zone-boundary point k = (0, 1, 0). r²SCAN puts ytterbium's filled 4f states too high, so the real gap may be much wider than r²SCAN's. Here k is in the reciprocal axes of the conventional cell.", "With spin–orbit coupling any gap is at most 0.02 eV."]}, "run_times": {"relaxation_and_ground_state": ["The learned potential PET-MAD, first guess at the structure, which DFT may not use (10 atoms): 15 s on 4 vCPUs (Intel Xeon).", "Our DFT code, r²SCAN+rVV10 single point, 3 runs (10 atoms): from 14 s (48 k-points) to 33 s (24 k-points, spin-polarised) on 4 vCPUs (Intel Xeon), summing to 76 s.", "Our DFT code, r²SCAN+rVV10 relaxation, 2 runs (10 atoms): 7 s (81 k-points, 7 steps) and 11 s (144 k-points, 2 steps) on 16 vCPUs.", "Our DFT code, r²SCAN+rVV10 single point with band energies (10 atoms, 80 k-points, bands at 99 k-points): 13 s on 16 vCPUs (Intel Xeon).", "Our DFT code, r²SCAN+rVV10 single point with band energies (10 atoms, 80 k-points, bands at 15 k-points): 24 s on 4 vCPUs (Intel Xeon).", "Our DFT code, r²SCAN+rVV10+SOC single point with band energies (10 atoms, 48 k-points, bands at 9 k-points): 14 s on 16 vCPUs (Intel Xeon).", "Our DFT code, r²SCAN+rVV10+SOC single point with density of states (10 atoms, 81 k-points, 648-point k-mesh for the density of states): 4.1 min on 16 vCPUs (Intel Xeon).", "Together these used 85 vCPU-minutes."]}}